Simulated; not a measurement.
{"formula": "ScCu", "space_group": "Cmcm", "property": "orbital make-up of the electronic states", "method": {"name": "r²SCAN, with Löwdin's projections of the states", "program": "our DFT code", "known_error": "In our tests on 61 crystals, our DFT code and VASP agreed within 0.05 eV on a centre and 1 point on a share nine times in ten, but another choice of orbitals often changes a share by 10 to 60% of itself, and typically moves a centre by 0.1 eV, or by 0.3 for an early metal's d and 0.7 for a metal's p."}, "notes": ["Our DFT code projects the states on free atoms' orbitals, made orthogonal by Löwdin's method, and our own script averages over energy, so counts and shares are approximate.", "A shell's centre is the mean energy of the middle 80% of its filled states, over all its element's atoms, and its marks are the means around their 10% and 90% points. Its count includes its share of the bonds, so a formally empty shell has one too.", "Energies are from the Fermi level, and states are counted down to −12 eV, or −17 for Sc 3d. A shell may have gaps between its marks, so its centre is a mean and needn't be a level. Weight in a distant band can pull a mark far out, and the centre too.", "Densities of states are of both spins, and are converged to about 5%, except beside narrow peaks and in dips. Those at the Fermi level are averaged over about 0.1 eV, so beside a steep edge they take in its tail.", "The rest of the states lies in shells that aren't named, such as most elements' outer s, or in no orbital, as between the atoms. Most metals' empty p shells aren't projected on, so their neighbours' counts and shares take in part of that weight.", "The d shell of Sc is wide enough to take in part of the neighbours' states, so its weight in the filled states and at the Fermi level can be too high."], "values": {"filled_shells": {"Sc 3d": {"electrons_per_atom": 1.9, "centre_eV": -1.77, "lower_mark_eV": -4.2, "upper_mark_eV": -0.2}, "Cu 3d": {"electrons_per_atom": 9.7, "centre_eV": -3.53, "lower_mark_eV": -4.1, "upper_mark_eV": -2.9}}, "states_at_the_fermi_level_per_eV_per_atom": 0.81, "mean_states_per_eV_per_atom_in_ranges_from_the_fermi_level": {"−1.5 to 0 eV": 0.59, "−0.3 to 0 eV": 0.73, "0 to 0.3 eV": 0.74, "0 to 1.5 eV": 1.04}, "shares_at_the_fermi_level_percent": {"Sc 3d": 65, "Cu 3d": 4, "the rest": 31}, "states_at_the_fermi_level_per_eV_per_atom_of_its_element": {"Sc 3d": 1.06, "Cu 3d": 0.064}}, "structure": {"cell": {"a": 3.27, "b": 9.97, "c": 4.299}, "sites": [["Sc", "4c", 0, 0.1417, 0.25], ["Cu", "4c", 0, 0.425, 0.25]], "relaxed_in": "r²SCAN", "starting_structure": "a calculated one from the Alexandria database"}, "ground_state": {"method": "r²SCAN", "program": "our DFT code", "energy_above_hull_meV_per_atom": 31, "magnetic_order": "none"}, "notes_on_the_results": {"notes": ["Within 1.5 eV of the Fermi level the density of states, per eV and atom and averaged over about 0.1 eV, is highest (1.31) at +1.00 eV. Within 1.5 eV of the Fermi level it is lowest (0.27) at the lower end of that range.", "The remaining notes are on the crystal's structure and ground state.", "The crystal lies 31 meV per atom above another structure of this formula, a measured one (COD 1523972) in space group Pm-3m."]}, "run_times": {"this_property": ["Our DFT code, r²SCAN single point with density of states (4 atoms, 968 k-points, 6,615-point k-mesh for the density of states): 7 s on 16 vCPUs (AMD EPYC)."]}}